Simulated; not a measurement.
{"material": "amorphous MgAl₂O₄", "defect": "interstitial H", "method": "These results are calculated by density functional theory, in the hybrid HSE06 unless a key names another functional. The film is modelled by 6 periodic cells, with no surface, which were chosen from 8 for a low energy and a wide gap. First the learned potential PET-MAD-S 1.6 quenched them from the melt at about 60 K/ps, with springs to keep hot anions from pairing. r²SCAN then aged each by keeping whichever of over 100 local disturbances lowered it, and r²SCAN+rVV10 relaxed it to zero stress. Plain r²SCAN then relaxed its atoms once more. Each site is a random hollow of a cell. The film only relaxes about the defect, and isn't melted or annealed with it, so an impurity that was there during growth may be bonded otherwise. The search can move the defect by a bond or more, and to another place at each charge. Our plane-wave PAW DFT code relaxed each charge at fixed volume and spin, first in r²SCAN (500 eV) from distorted starts and from the neighbouring charges' structures, and then in HSE06 (450 eV) from the best of those, at the k-point (¼, ¼, ¼), with Γ too for the band edges. Spin–orbit coupling and zero-point motion are left out. Charged cells have Kumagai and Oba's correction, and vertical levels that of Gake et al., both in our own code, with the film's dielectric constants from perturbation theory in r²SCAN, at Γ in one to three of its cells.", "known_error": "In our tests, mostly on vacancies, H and main-group guests in oxides and nitrides, a site's thermodynamic level in HSE06 moved by 0.05 eV in VASP at the same structures (root mean square), by 0.2 in a cell four times as large, and by 0.2 with 60% more starts, which moved a mean of six sites by 0.1. Most hardly moved, and a few by 1 eV or more. Those starts moved HSE06's vertical levels by 0.4 eV, and formation energies in both HSE06 and r²SCAN by 0.2, apart from two sites in Si₃N₄. Where we compared them, HSE06's gaps of such cells lay from about 1.5 eV under measured ones (SiO₂ and AlN) to about 1 over (Nb₂O₅), so whether a level near an edge is in a real film's gap isn't settled.", "check_against_measurements": "In HSE06, eleven vertical levels in amorphous oxides were 0.9 eV from measured absorption, photoemission and detrapping energies (root mean square), which misses our bar of 0.6, though an absorption also has the attraction that these leave out. The error in a change was 1.2 eV, against 2.1 for predicting none. HSE06's thermodynamic levels in two silicate glasses failed against redox potentials in melts: under 80% of pairs were in order, and changes were worse than predicting none. A melt compensates each charge and these cells don't, and the errors follow the defect's charge, by about 1 eV for each unit.", "definitions": "A level is the Fermi level at which two relaxed charges are equal in energy, whatever barrier lies between them. A vertical level keeps the atoms of its first charge, and has no attraction between electron and hole. Each method's edges are its own highest filled and lowest empty levels of the same cell with nothing added. They can be tail states, and they and the film's own traps can lie on the miscoordinated atoms that a fast quench leaves. U is the level at which a charge gains an electron less that at which it loses one. It is given only at sites where every carrier is on or beside the defect, so its mean needn't be the difference of the mean levels. A carrier counts as spread if under about half of it lies in a sphere of 15 atoms' volume. So small a cell can't hold a shallow, hydrogen-like state. A state with no unpaired electron is spin-restricted. Each method has its own state of each charge, which is the lowest that it found, except that one with a spread carrier has to be 0.7 eV lower to count, and one with a carrier trapped elsewhere 0.5 eV. Charges that weren't tried can be lower, as the film itself can trap further carriers. A bond is any contact within 0.45 Å of the covalent radii's sum that no third atom bridges at over 80°. Formation energies have the Fermi level at the method's own valence edge, and exchange atoms with H₂ molecules. They leave out what the glass itself gained, where undoing the defect shows a gain. An atom's spin or share is that in its Voronoi cell.", "charges_tried": ["+1", "0", "−1"], "site": "5 of 6", "place_angstrom": [10.12, 2.05, 4.64], "the_host_cells_atoms_by_number_of_bonds_in_r2scan": {"Al": {"4": 20, "5": 8, "6": 2}, "Mg": {"4": 2, "5": 10, "6": 3}, "O": {"2": 1, "3": 31, "4": 27, "5": 1}}, "structure_before_relaxing_made_from_the_r2scan_host": {"lattice_angstrom": [[10.273, 0.013, -0.194], [0.013, 10.474, -0.125], [-0.193, -0.126, 10.671]], "positions_angstrom": {"Al1": [0.0, 4.63, 5.77], "Al2": [-0.74, 8.29, 9.81], "Al3": [2.14, 2.19, 1.51], "Al4": [6.26, 0.18, 3.02], "Al5": [10.37, 5.87, 7.88], "Al6": [6.32, 7.61, 3.11], "Al7": [8.72, 0.2, 7.76], "Al8": [4.37, 4.16, 2.86], "Al9": [6.76, 8.3, 8.39], "Al10": [1.55, 3.83, 8.98], "Al11": [5.76, 2.62, 5.35], "Al12": [2.84, 1.79, 7.32], "Al13": [0.47, 4.34, 3.22], "Al14": [10.03, 9.59, 5.13], "Al15": [5.67, 7.75, 0.19], "Al16": [7.42, 4.69, 3.81], "Al17": [0.39, 2.0, 6.72], "Al18": [4.22, 7.07, 7.0], "Al19": [1.99, 5.23, 0.73], "Al20": [8.89, 7.08, 4.88], "Al21": [1.87, 9.85, 3.3], "Al22": [3.37, 7.09, 2.07], "Al23": [8.21, 9.26, 1.19], "Al24": [4.04, 2.25, 9.88], "Al25": [7.39, 5.6, 9.56], "Al26": [3.21, 9.49, 5.88], "Al27": [6.65, 3.67, 0.79], "Al28": [2.37, 7.4, 9.91], "Al29": [8.36, 1.2, 10.35], "Al30": [5.61, 0.79, 7.33], "Mg31": [6.28, 5.41, 6.61], "Mg32": [3.41, 10.07, 0.82], "Mg33": [1.05, 0.64, 9.88], "Mg34": [7.96, 3.09, 7.39], "Mg35": [3.9, 9.6, 8.66], "Mg36": [5.98, 0.21, 10.63], "Mg37": [9.9, 3.89, 0.16], "Mg38": [1.71, 7.2, 4.77], "Mg39": [6.58, 9.02, 5.76], "Mg40": [1.33, 8.95, 7.93], "Mg41": [2.93, 4.34, 5.94], "Mg42": [3.59, 1.8, 4.21], "Mg43": [4.37, 4.91, 9.1], "Mg44": [9.98, 1.05, 2.37], "Mg45": [0.39, 7.25, 2.09], "O46": [5.7, 1.5, 4.0], "O47": [10.15, 7.26, 3.76], "O48": [1.33, 4.84, 7.26], "O49": [9.46, 6.09, 6.3], "O50": [1.82, 7.02, 0.8], "O51": [4.99, 0.96, 9.04], "O52": [2.54, 5.44, 9.72], "O53": [7.84, 9.97, 10.31], "O54": [6.24, 9.16, 3.88], "O55": [4.87, 9.74, 6.64], "O56": [8.09, 7.31, 9.12], "O57": [8.47, 1.66, 8.68], "O58": [9.7, 8.46, 0.71], "O59": [0.56, 7.33, 8.94], "O60": [0.38, 5.21, 1.72], "O61": [7.21, 9.8, 7.57], "O62": [4.3, 3.75, 4.61], "O63": [-0.16, 4.63, 9.3], "O64": [9.19, 4.47, 3.9], "O65": [2.23, 8.13, 3.03], "O66": [3.18, 5.26, 2.06], "O67": [3.04, 1.4, 0.02], "O68": [9.75, 0.51, 6.35], "O69": [9.53, 3.25, 6.27], "O70": [-0.35, 9.75, 8.82], "O71": [7.2, 2.04, 0.5], "O72": [3.58, 2.65, 2.39], "O73": [1.2, 8.77, 5.97], "O74": [5.58, 8.85, 9.58], "O75": [4.86, 6.79, 2.92], "O76": [3.26, 3.12, 8.54], "O77": [2.59, 0.02, 7.49], "O78": [5.27, 10.39, 1.46], "O79": [1.7, 3.54, 0.2], "O80": [7.38, 6.5, 4.08], "O81": [0.81, 2.7, 2.74], "O82": [6.86, 1.73, 6.55], "O83": [6.26, 4.2, 2.49], "O84": [1.39, 5.01, 4.65], "O85": [1.92, 0.38, 2.01], "O86": [6.06, 7.38, 7.02], "O87": [0.24, 10.21, 3.8], "O88": [3.47, 7.71, 5.59], "O89": [10.11, 1.62, 0.37], "O90": [4.01, 7.94, 0.6], "O91": [4.95, 3.56, 10.54], "O92": [1.08, 2.06, 8.36], "O93": [7.18, 4.68, 8.12], "O94": [6.96, 7.98, 1.43], "O95": [2.16, 9.3, 9.86], "O96": [4.42, 1.91, 6.47], "O97": [6.82, 4.07, 5.32], "O98": [4.34, 5.33, 7.08], "O99": [3.04, -0.04, 4.55], "O100": [5.75, 6.18, 9.93], "O101": [3.27, 7.72, 8.31], "O102": [1.92, 2.39, 5.91], "O103": [8.03, 0.1, 2.45], "O104": [8.56, 8.67, 5.49], "O105": [8.01, 4.65, 0.22], "H106": [10.12, 2.05, 4.64]}}, "gap_in_hse06_ev": 5.15, "gap_in_r2scan_ev": 4.05, "levels": [{"charges": "+1/0", "above_valence_edge_in_hse06_ev": 5.26, "below_conduction_edge_in_hse06_ev": -0.11, "above_valence_edge_in_r2scan_ev": 4.36, "notes_on_hse06": ["Here it lies above the conduction edge, so charge 0 is at best metastable."]}, {"charges": "0/−1", "above_valence_edge_in_hse06_ev": 2.33, "below_conduction_edge_in_hse06_ev": 2.82, "above_valence_edge_in_r2scan_ev": 1.36}, {"charges": "+1/−1", "above_valence_edge_in_hse06_ev": 3.79, "below_conduction_edge_in_hse06_ev": 1.35, "above_valence_edge_in_r2scan_ev": 2.86}], "vertical_levels": [{"from_charge": "0", "to_charge": "+1", "above_valence_edge_in_hse06_ev": 3.16, "below_conduction_edge_in_hse06_ev": 1.98}], "u_by_charge_in_hse06_ev": {"0": -2.93}, "states_in_hse06": [{"charge": "+1", "unpaired_electrons": 0, "carriers": "on or beside the defect", "lowest_of_the_charges_tried_at_fermi_levels": "below 3.79 eV", "formation_energy_in_hse06_ev": -3.56, "formation_energy_in_r2scan_ev": -2.66, "correction_included_in_hse06_ev": 0.24, "bonds_of_the_added_H": "O at 1.01 Å", "unpaired_electrons_tried_in_either_method": [0], "starts": {"HSE06": 1, "r²SCAN": 26}, "largest_force_ev_per_angstrom": 0.042, "relaxed_positions_of_atoms_that_moved_over_0.15_angstrom": {"Al3": [2.34, 2.23, 1.49], "Al4": [6.3, 0.04, 2.97], "Al8": [4.41, 4.32, 2.9], "Al11": [5.6, 2.62, 5.3], "Mg34": [7.85, 3.03, 7.31], "Mg42": [2.83, 2.11, 4.23], "O46": [5.72, 1.56, 3.78], "O72": [3.79, 2.67, 2.4], "O75": [4.87, 6.58, 2.94], "O81": [1.13, 2.69, 2.92], "O82": [6.77, 1.67, 6.38], "O99": [2.99, 0.11, 4.57], "H106": [5.05, 1.89, 3.12]}}, {"charge": "0", "unpaired_electrons": 1, "carriers": "on or beside the defect", "formation_energy_in_hse06_ev": 1.69, "formation_energy_in_r2scan_ev": 1.7, "bonds_of_the_added_H": "O at 0.99 Å", "atoms_with_most_spin": [{"atom": "H106", "spin": 0.21}, {"atom": "Al16", "spin": 0.16, "from_the_added_atom_angstrom": 2.6, "bonds": "O at 1.76, O at 1.83, O at 1.88, O at 1.89 Å"}, {"atom": "Mg44", "spin": 0.14, "from_the_added_atom_angstrom": 3.2, "bonds": "O at 1.99, O at 2.11, O at 2.12, O at 2.16 Å"}], "other_minima": [{"uncorrected_energy_over_this_in_hse06_ev": -0.34, "unpaired_electrons": 1, "carriers": "some trapped elsewhere in the film"}], "unpaired_electrons_tried_in_either_method": [1], "starts": {"HSE06": 2, "r²SCAN": 33}, "largest_force_ev_per_angstrom": 0.022, "relaxed_positions_of_atoms_that_moved_over_0.15_angstrom": {"Al11": [5.61, 2.65, 5.36], "Mg42": [2.82, 2.07, 4.19], "Mg44": [9.81, 1.24, 2.5], "O46": [6.13, 1.6, 3.88], "O62": [4.18, 3.66, 4.6], "O64": [9.29, 4.61, 4.06], "O81": [1.03, 2.7, 2.97], "H106": [6.9, 2.1, 3.53]}}, {"charge": "−1", "unpaired_electrons": 0, "lowest_of_the_charges_tried_at_fermi_levels": "above 3.79 eV", "formation_energy_in_hse06_ev": 4.02, "formation_energy_in_r2scan_ev": 3.06, "correction_included_in_hse06_ev": 0.17, "bonds_of_the_added_H": "Al at 1.74 Å", "unpaired_electrons_tried_in_either_method": [0], "starts": {"HSE06": 1, "r²SCAN": 20}, "largest_force_ev_per_angstrom": 0.017, "relaxed_positions_of_atoms_that_moved_over_0.15_angstrom": {"Al1": [0.11, 4.65, 5.89], "Al14": [10.0, 9.41, 5.05], "Al16": [7.55, 4.48, 3.66], "Al20": [8.93, 6.86, 4.81], "Mg44": [9.72, 1.28, 2.52], "O47": [10.2, 7.46, 3.81], "O64": [9.34, 4.86, 4.14], "O80": [7.39, 6.39, 3.97], "O83": [6.11, 4.26, 2.43], "O84": [1.5, 5.07, 4.74], "O104": [8.55, 8.5, 5.46], "H106": [8.28, 3.21, 2.74]}}]}